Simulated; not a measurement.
{"formula": "BaCu3S3", "space_group": "R-3", "property": "Bader charges", "method": {"name": "r²SCAN, with Bader's analysis of the density", "program": "our DFT code", "known_error": "In our tests on over 100 crystals, our DFT code's and VASP's mean charges of an element differed by 0.01 e in the median, and by about 0.3 e at most, in perchlorates, where our DFT code's match a calculation with all the electrons."}, "notes": ["A Bader charge is not an oxidation state: in a salt it's usually smaller, and in an alloy it also counts how the atoms share the space.", "Our own script averages the atoms' charges, and gives any maximum of the density on a bond between two like atoms of a non-metal or metalloid to those atoms.", "Electrons between the atoms, as in an electride, count as an atom's unless the density has a maximum there."], "caution": "The crystal's structure or ground state is in some doubt; see the notes after the results.", "structure": {"cell": {"a": 6.699, "c": 22.101}, "sites": [["Ba", "6c", 0, 0, 0.1667], ["Cu", "18f", 0.0003, 0.3358, 0.6261], ["S", "18f", 0.0001, 0.3305, 0.4019]], "relaxed_in": "r²SCAN", "starting_structure": "a calculated one from the Alexandria database"}, "values": {"mean_charges_e": {"Ba": 1.4, "Cu": 0.54, "S": -1.01}, "mean_basin_volumes_Å3": {"Ba": 26.1, "Cu": 13.3, "S": 25.3}}, "ground_state": {"method": "r²SCAN", "program": "our DFT code", "energy_above_hull_meV_per_atom": 67, "magnetic_order": "none"}, "notes_on_the_results": {"notes": ["The remaining notes are on the crystal's structure and ground state.", "The crystal lies 67 meV per atom above another structure of this formula, one from Alexandria in space group Pm-3n."]}, "run_times": {"this_property": ["Our DFT code, r²SCAN single point with Bader charges (14 atoms, 320 k-points): 23 s on 16 vCPUs (Intel Xeon)."]}}